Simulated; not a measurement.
{"formula": "La2CoNi3As4", "space_group": "P-4m2", "property": "relaxed structure and formation energy", "method": {"name": "r²SCAN", "program": "dft", "known_error": "On magnetic metals in our tests, it missed measured formation enthalpies by 0.08 eV per atom and volumes by 2% on average. Its competing phases and elements may have used any of our builds. Put on one zero, their energies agreed within 0.13 meV per atom in nine of ten, but about one magnetic run in fifty ended in another state."}, "notes": ["A learned potential took the relaxation's first steps, and DFT finished it. No distortion of lower symmetry was looked for, except any that an order of spins or orbitals brings, so the crystal may be unstable against one.", "In our tests the cohesive energies of 22 transition metals missed by 0.4 eV per atom on average, and a compound carries its elements' errors in proportion.", "The states at the Fermi level are averaged over about 0.1 eV.", "A label such as Ni1 counts that element's sites, in the structure's order.", "Our list of phases has no other structure of this formula, so none was compared.", "r²SCAN puts the magnetic metals Cr, Fe and Co too low in energy beside many of their compounds, so one that has been made can seem unstable, most of all where that element is among its competing phases. In our tests, the formation energies of CoSb, Co₂P, Zr₂Co, HfCo₂, FeGe, FeSi and Cr₃Si lay about 0.1 to 0.2 eV per atom above measured ones, but those of Pt's alloys with Cr or Fe (CrPt₃, FePt, FePt₃ and Fe₃Pt) lay about as far below.", "r²SCAN can give a metal moments that are too large, or that the real one lacks, and can choose the wrong order."], "caution": "Some of these results are doubtful; see the notes after them.", "values": {"formation_energy_eV_per_atom": -0.892, "energy_above_hull_meV_per_atom": 14, "cohesive_energy_eV_per_atom": 4.7, "band_gap_eV": 0.0, "states_at_fermi_level_per_eV_per_atom": 0.26, "unenhanced_sommerfeld_coefficient_mJ_per_K2_per_mol_of_atoms": 0.61, "density_g_per_cm3": 7.9, "volume_Å3_per_atom": 17.09, "magnetic_order": "ferromagnetic", "kind_of_order_is_decided_in_this_method": false, "net_moment_μB_per_formula_unit": 1.57, "dimensions_of_bonding": 3, "is_polar": false, "nearest_neighbours_Å": {"Ni–As": 2.38, "Co–As": 2.46, "La–Co": 3.17}, "neighbours": {"La": "2 Co at 3.17 Å, 6 Ni (2 at 3.17 and 4 at 3.27 Å) and 8 As (4 at 3.19 and 4 at 3.20 Å) [1 more As at 3.61 Å]", "Co": "4 As at 2.46 Å, 4 Ni at 2.99 Å and 4 La at 3.17 Å [CoAs₄ tetrahedron, angles 105 to 119°]", "Ni1": "4 As at 2.46 Å, 4 Co at 2.99 Å and 4 La at 3.17 Å [NiAs₄ tetrahedron, angles 105 to 119°]", "Ni2": "5 As (4 at 2.38 and 1 at 2.43 Å) and 4 La at 3.27 Å [distorted NiAs₅ square pyramid]", "As1 and As2": "4 Ni at 2.38 Å and 4 La at 3.20 Å", "As3": "3 Ni (1 at 2.43 and 2 at 2.46 Å), 2 Co at 2.46 Å and 4 La at 3.19 Å"}, "shortest_distances_of_other_pairs_Å": {"Ni–Ni": 3.7}, "lowest_mixture_of_other_formulas": [{"formula": "LaNi2As2", "space_group": "Pnma", "share_of_atoms": 0.75, "formation_energy_eV_per_atom": -0.936, "structure_is_from": "our own calculations"}, {"formula": "LaAs", "space_group": "Fm-3m", "share_of_atoms": 0.1, "formation_energy_eV_per_atom": -1.838, "structure_is_from": "the Materials Project"}, {"formula": "CoAs2", "space_group": "P2_1/c", "share_of_atoms": 0.075, "formation_energy_eV_per_atom": -0.277, "structure_is_from": "the Materials Project"}, {"formula": "Co", "share_of_atoms": 0.075}], "energy_above_that_mixture_meV_per_atom": 14}, "structure": {"cell": {"a": 4.233, "c": 9.536}, "sites": [["La", "2g", 0, 0.5, 0.2481], ["Co", "1a", 0, 0, 0], ["Ni", "1b", 0.5, 0.5, 0], ["Ni", "2g", 0, 0.5, 0.6141], ["As", "1c", 0.5, 0.5, 0.5], ["As", "1d", 0, 0, 0.5], ["As", "2g", 0, 0.5, 0.8691]], "relaxed_in": "r²SCAN", "before_relaxation": {"source": "a calculated one from the Alexandria database", "space_group": "P-4m2", "cell": {"a": 4.238, "c": 9.604}, "sites": [["La", "2g", 0, 0.5, 0.2482], ["Co", "1a", 0, 0, 0], ["Ni", "1b", 0.5, 0.5, 0], ["Ni", "2g", 0, 0.5, 0.6174], ["As", "1c", 0.5, 0.5, 0.5], ["As", "1d", 0, 0, 0.5], ["As", "2g", 0, 0.5, 0.8705]]}}, "notes_on_the_results": {"notes": ["The hull is built from a list of measured and predicted phases of these elements, in the same method. Most of those were relaxed by a learned potential and then loosely by DFT, which in a few left the potential's cell as it was. Where a further search of such a phase's structure and magnetic order ended lower and lowers the hull, that result counts.", "Through its 8 As, La shares faces with 4 La and 5 Ni, edges with 4 La, 2 Co and 2 Ni, and corners with 4 La, 4 Co and 8 Ni. Through its 4 As, Co shares edges with 4 La and 4 Ni, and corners with 8 La, 4 Co (Co–As–Co 119°) and 4 Ni. Through its 4 As, Ni1 shares edges with 4 La and 4 Co, and corners with 8 La and 8 Ni (Ni–As–Ni 119 to 121°). Through its 5 As, Ni2 shares faces with 5 La, edges with 4 Ni, and corners with 4 La, 2 Co and 6 Ni (Ni–As–Ni 121 to 126°).", "The formation energy is relative to double hcp La, ferromagnetic fcc Co (lower in r²SCAN than its usual form), ferromagnetic fcc Ni and black As (not its usual form).", "The relaxed crystal is itself among the listed phases, one from Alexandria.", "The magnetic order is undecided, since the lowest states are too close to rank with confidence.", "Its electrons could fill whole bands, but these overlap the next by at least 1.98 eV."]}, "run_times": {"relaxation_and_ground_state": ["The learned potential PET-OMat, first guess at the structure, which DFT may not use (10 atoms): 10 s on 4 vCPUs (AMD EPYC).", "r²SCAN single point, 4 runs (10 atoms): from 19 s (256 k-points, light settings) to 33 s (256 k-points, spin-polarised, light settings) on 4 vCPUs (AMD EPYC), summing to 1.7 min.", "r²SCAN single point, 8 runs (spin-polarised): from 20 s (20 atoms, 128 k-points, light settings) to 84 s (40 atoms, 64 k-points, light settings) on 16 vCPUs (AMD EPYC), summing to 4.6 min.", "r²SCAN relaxation (10 atoms, 256 k-points, spin-polarised, 6 steps): 24 s on 16 vCPUs (AMD EPYC).", "r²SCAN single point with band energies (10 atoms, 576 k-points, bands at 144 k-points, spin-polarised): 32 s on 16 vCPUs (AMD EPYC).", "Together these used 97 vCPU-minutes."]}}